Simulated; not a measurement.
{"formula": "LiH", "space_group": "Fm-3m", "property": "relaxed structure and ground state", "method": {"name": "r²SCAN+rVV10", "program": "dft", "in_general": "The crystal is relaxed with density functional theory in a plane-wave PAW code, using r²SCAN+rVV10, with spin. That is r²SCAN, a meta-GGA functional, with the nonlocal rVV10 term for dispersion forces. DFT starts from a learned potential's guess (PET-MAD or PET-OMat) where that lies near the starting structure, and from the starting structure too where the guess goes far. A few collinear magnetic orders are tried wherever a moment survives, and the relaxation keeps the starting symmetry unless such an order lowers it. All this is at 0 K, for perfectly ordered crystals, without zero-point energy, spin–orbit coupling or a Hubbard U."}, "structure": {"cell": {"a": 3.998}, "sites": [["Li", "4a", 0, 0, 0], ["H", "4b", 0.5, 0.5, 0.5]], "relaxed_in": "r²SCAN+rVV10", "starting_structure": "a measured one, of the deuterated compound, from the Crystallography Open Database", "before_relaxation": {"space_group": "Fm-3m", "cell": {"a": 4.074}, "sites": [["Li", "4a", 0, 0, 0], ["H", "4b", 0.5, 0.5, 0.5]]}}, "values": {"volume_Å3_per_atom": 7.99, "density_g_per_cm3": 0.83, "formation_energy_eV_per_atom": -0.48, "cohesive_energy_eV_per_atom": 2.46, "band_gap_eV": 3.59, "least_direct_gap_eV": 3.59, "magnetic_order": "none"}, "measured": ["Measured at an unlisted temperature: a = 4.074 Å (Wu et al., Acta Crystallographica B, 2007; COD 2102764). That crystal had deuterium in place of hydrogen. The relaxed volume is 5.5% smaller."], "notes_on_the_results": {"notes": ["Relaxed LiH: space group Fm-3m, 2 atoms in the primitive cell, 7.99 Å³ per atom, 0.83 g/cm³", "Neighbours: Li has 6 H at 2.00 Å [LiH₆ octahedron]. H has 6 Li at 2.00 Å. The shortest Li–Li distance is 2.83 Å.", "Formation energy: −0.480 eV per atom, from bcc Li (space group Im-3m) and H₂ molecules.", "Cohesive energy: 2.46 eV per atom, from free atoms. The elements' own are Li 1.62, H 2.34.", "Magnetism: no moments survive from a start with parallel spins.", "Band gap (r²SCAN+rVV10): 3.59 eV, direct, at X."]}, "run_times": {"this_calculation": ["r²SCAN+rVV10 single point, 2 runs (2 atoms): 1 s (13×13×13 k-mesh) and 2 s (8×8×8 k-mesh, spin-polarised) on 4 vCPUs (Intel Xeon).", "r²SCAN+rVV10 relaxation (2 atoms, 8×8×8 k-mesh, 4 steps): 2 s on 4 vCPUs (Intel Xeon).", "r²SCAN+rVV10 single point with band energies, 2 runs (2 atoms, 8×8×8 k-mesh): 1 s (bands at 12 k-points) and 4 s (bands at 133 k-points) on 4 vCPUs (Intel Xeon).", "Together these used 40 vCPU-seconds."]}}